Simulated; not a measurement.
{"formula": "LiIrCl6", "space_group": "C2", "property": "band gap", "method": {"name": "HSE06, without phonons or spin–orbit coupling", "program": "dft", "known_error": "In our one test on a magnet of a 4d or 5d metal HSE06's gap was about 2 eV wider than the measured one, and in 44 magnetic insulators of 3d metals it missed by 0.7 eV on average."}, "notes": ["Whether the gap is direct is judged in the zone of the magnetic cell, which is twice as large as the crystal's primitive cell and folds its bands.", "HSE06 with spin–orbit coupling isn't set up here for magnets.", "Spin–orbit coupling, which is left out, may change this gap.", "An atomic sphere holds only a third to three quarters of a 4d or 5d ion's spin.", "The remaining notes are on the crystal's structure and ground state.", "Without a U, r²SCAN+rVV10 can turn an insulating oxide or halide with moments into a metal.", "The magnetic orders were compared without spin–orbit coupling, which is strong on Ir, and can change which is lowest.", "r²SCAN+rVV10 can give a metal moments that are too large, or that the real one lacks, and can choose the wrong order."], "caution": "The crystal's structure or ground state is in some doubt; see the notes after the results.", "values": {"band_gap_eV": 0.81, "gap_type": "indirect", "least_direct_gap_eV": 0.91, "band_gap_with_spin_orbit_eV": null, "sizes_of_the_largest_moments_within_atomic_spheres_μB": {"Ir": 0.99, "Cl": 0.11}}, "structure": {"cell": {"a": 6.044, "b": 10.48, "c": 5.934, "beta": 109.95}, "sites": [["Li", "2a", 0, 0, 0], ["Ir", "2a", 0, 0.331, 0], ["Cl", "4c", 0.2331, 0.3321, 0.7648], ["Cl", "4c", 0.2321, 0.1751, 0.2417], ["Cl", "4c", 0.2366, 0.4859, 0.2405]], "relaxed_in": "r²SCAN+rVV10", "starting_structure": "a guess, made by putting other elements into another crystal's structure, and relaxing or resizing it with learned potentials"}, "ground_state": {"method": "r²SCAN+rVV10", "program": "dft", "energy_above_hull_meV_per_atom": 10, "band_gap_eV": 0.0, "band_gap_with_spin_orbit_eV": 0.0, "magnetic_order": "antiferromagnetic"}, "notes_on_the_results": {"notes": ["The structure was relaxed as a metal's, since r²SCAN+rVV10 leaves it no gap.", "The remaining notes are on the crystal's structure and ground state.", "Spin–orbit coupling takes the ground state's density of states at the Fermi level from 0.44 to 0.22 per eV per atom.", "By the formula's charges, its Ir has four 5d electrons, and in an octahedron spin–orbit coupling usually leaves such an ion with no moment (J = 0). So the real crystal may well have no moments on Ir, and no order of them. In our tests K₂OsBr₆ and Ba₂YIrO₆ kept their moments even with the coupling, though both are really non-magnetic (Warzanowski et al., doi:10.1103/PhysRevB.108.125120, 2023; and Hammerath et al., arXiv:1707.06027, 2017)."]}, "run_times": {"this_property": ["HSE06 single point with band energies, 3 runs (16 atoms, 50 k-points, spin-polarised): from 3.4 min (bands at 5 k-points) to 3.9 min (bands at 11 k-points) on 16 vCPUs (Intel Xeon), summing to 11 min.", "HSE06 single point with band energies (16 atoms, 50 k-points, bands at 11 k-points, spin-polarised): 80 s on 32 vCPUs (Intel Xeon).", "PBEsol+U single point, 6 runs (16 atoms, 12 k-points, spin-polarised): 16 to 23 s each on 4 vCPUs (Intel Xeon), summing to 1.9 min.", "PBEsol+U search for the lowest filling of the orbitals (16 atoms, 12 k-points, spin-polarised, light settings): 49 s on 4 vCPUs (AMD EPYC).", "Together these used 3.8 vCPU-hours."]}}